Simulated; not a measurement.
{"formula": "AgV4O10", "space_group": "P1", "property": "electronic permittivity and Born charges", "method": {"name": "HSE06 perturbation theory, with the ions held, on the structure from r²SCAN+U (U = 1 eV on V), in its magnetic order", "program": "dft", "known_error": "In our tests of HSE06 on 15 magnetic insulators, beside four in which it gave no value or didn't finish, the electronic permittivity was typically 6% from the measured one, and no crystal's mean error was much over 10%, except in two compounds of Eu, whose values were 20 and 51% too high."}, "notes": ["The indices and the reflectance, at normal incidence, hold well below the gap and above the vibrations, and the polarisability is by Clausius and Mossotti's relation. A single permittivity is a mean over directions, and the single index and the reflectance follow from the mean electronic permittivity. The principal indices are listed lowest first, and the birefringence is their spread.", "Tensors have x along a and y in the plane of a and b, and a Born tensor is that of the atom at its site's listed position, with a row for each direction of the field. An element's sites are numbered in the structure's order.", "The structure's stability wasn't tested in HSE06.", "The remaining notes are on the crystal's structure and ground state.", "r²SCAN+U can choose the wrong magnetic order, or give one to a crystal that really has none.", "A U can give moments to a compound with one d electron that really has none, as it does the metal SrVO₃, and VO₂, whose ions really pair.", "With a U, an order of the d orbitals can distort a crystal far more than it really does."], "caution": "Some of these results are doubtful; see the notes after them.", "structure": {"cell": {"a": 6.078, "b": 7.241, "c": 9.528, "alpha": 69.32, "beta": 85.13, "gamma": 73.01}, "sites": [["Ag", "1a", 0, 0, 0], ["Ag", "1a", 0.0089, 0.491, 0.0026], ["V", "1a", 0.2689, 0.8458, 0.691], ["V", "1a", 0.2707, 0.3428, 0.6952], ["V", "1a", 0.3409, 0.7391, 0.3488], ["V", "1a", 0.3418, 0.2411, 0.3452], ["V", "1a", 0.6859, 0.9943, 0.691], ["V", "1a", 0.6874, 0.4919, 0.694], ["V", "1a", 0.9315, 0.0882, 0.3527], ["V", "1a", 0.9318, 0.5864, 0.3536], ["O", "1a", 0.0037, 0.8034, 0.3826], ["O", "1a", 0.0059, 0.3083, 0.3836], ["O", "1a", 0.2245, 0.2654, 0.873], ["O", "1a", 0.2273, 0.7765, 0.8682], ["O", "1a", 0.2797, 0.4842, 0.4034], ["O", "1a", 0.282, 0.9739, 0.3989], ["O", "1a", 0.3351, 0.6044, 0.6519], ["O", "1a", 0.337, 0.0942, 0.6466], ["O", "1a", 0.3486, 0.8177, 0.1713], ["O", "1a", 0.3518, 0.3259, 0.167], ["O", "1a", 0.6079, 0.2731, 0.664], ["O", "1a", 0.6095, 0.7772, 0.6646], ["O", "1a", 0.6412, 0.6326, 0.4127], ["O", "1a", 0.6477, 0.1322, 0.4124], ["O", "1a", 0.7353, 0.3997, 0.8715], ["O", "1a", 0.739, 0.9012, 0.8678], ["O", "1a", 0.9149, 0.6748, 0.172], ["O", "1a", 0.9155, 0.1752, 0.1709], ["O", "1a", 0.9628, 0.4559, 0.6221], ["O", "1a", 0.9719, 0.955, 0.6195]], "relaxed_in": "r²SCAN+U (U = 1 eV on V)", "starting_structure": "a calculated one from the Materials Project"}, "values": {"electronic_permittivity": 5.22, "refractive_index": 2.29, "principal_refractive_indices": [2.04, 2.287, 2.505], "birefringence": 0.465, "reflectance_below_the_gap": 0.153, "electronic_polarisability_Å3_per_formula_unit": 26.2, "electronic_permittivity_tensor": [[6.13, -0.34, -0.14], [-0.34, 5.35, 0.12], [-0.14, 0.12, 4.18]], "born_charges_e": [{"site": "Ag1", "mean": 1.31, "tensor": [[1.09, 0.02, -0.08], [0.1, 1.29, -0.01], [0.03, -0.06, 1.54]]}, {"site": "Ag2", "mean": 1.34, "tensor": [[1.24, 0.06, 0.09], [-0.02, 1.24, -0.02], [0.11, 0, 1.54]]}, {"site": "V1", "mean": 5.42, "tensor": [[6.65, -0.25, 0.35], [-0.09, 6.07, 0.08], [0.01, 0.07, 3.55]]}, {"site": "V2", "mean": 3.77, "tensor": [[3.63, 0.12, -0.67], [-0.07, 4.19, 0.03], [-0.24, 0.03, 3.47]]}, {"site": "V3", "mean": 5.21, "tensor": [[6.8, -0.61, 1.06], [-0.26, 5.8, -0.15], [0.21, 0.02, 3.02]]}, {"site": "V4", "mean": 2.91, "tensor": [[1.96, 0.65, -0.47], [0.37, 3.71, 0], [0.21, -0.11, 3.06]]}, {"site": "V5", "mean": 5.46, "tensor": [[6.19, 0.03, -0.71], [0.36, 6.42, 0.31], [-0.1, 0.13, 3.78]]}, {"site": "V6", "mean": 4.59, "tensor": [[4.16, 0.56, -0.04], [0.16, 5.9, 0.05], [-0.47, 0.14, 3.7]]}, {"site": "V7", "mean": 4.2, "tensor": [[2.87, 1.3, -0.17], [0.66, 5.78, 0.13], [-0.42, 0.09, 3.94]]}, {"site": "V8", "mean": 5.74, "tensor": [[6.38, -0.29, -1.27], [0.32, 6.81, 0.45], [-0.34, 0.18, 4.02]]}, {"site": "O1", "mean": -2.71, "tensor": [[-2.45, 0.13, -0.06], [-1.1, -5.02, -0.02], [-0.06, -0.15, -0.68]]}, {"site": "O2", "mean": -2.97, "tensor": [[-3.26, -1.48, 0.09], [-0.25, -4.91, 0], [0.15, 0.12, -0.74]]}, {"site": "O3", "mean": -1.37, "tensor": [[-0.89, -0.06, 0.21], [-0.03, -0.96, 0.02], [0.51, -0.12, -2.26]]}, {"site": "O4", "mean": -1.23, "tensor": [[-0.82, 0.08, 0.52], [0.05, -0.69, -0.2], [0.48, -0.16, -2.19]]}, {"site": "O5", "mean": -2.68, "tensor": [[-2.64, 0.28, 0.24], [-0.99, -4.11, 0.13], [-0.11, 0.06, -1.28]]}, {"site": "O6", "mean": -2.71, "tensor": [[-2.83, -1.02, 0.04], [0.22, -4.04, -0.28], [-0.07, -0.05, -1.26]]}, {"site": "O7", "mean": -2.75, "tensor": [[-2.53, -0.44, -0.06], [0.06, -4.6, -0.17], [-0.01, -0.13, -1.12]]}, {"site": "O8", "mean": -2.75, "tensor": [[-2.99, -0.55, 0.09], [-1.02, -4.12, 0.13], [0, 0.09, -1.15]]}, {"site": "O9", "mean": -1.02, "tensor": [[-0.7, 0.11, -0.27], [0.08, -0.5, 0.05], [-0.05, 0, -1.87]]}, {"site": "O10", "mean": -1.16, "tensor": [[-0.88, 0.08, -1.47], [0.09, -0.71, 0.54], [-0.08, 0.06, -1.89]]}, {"site": "O11", "mean": -2.87, "tensor": [[-2.85, -0.75, 0.13], [-0.4, -5.04, -0.06], [0.19, 0, -0.72]]}, {"site": "O12", "mean": -2.73, "tensor": [[-2.87, -0.58, 0.03], [-0.88, -4.65, -0.02], [0.04, -0.09, -0.66]]}, {"site": "O13", "mean": -3.0, "tensor": [[-6.14, 1.72, -0.07], [1.66, -1.45, -0.01], [0.26, -0.1, -1.41]]}, {"site": "O14", "mean": -0.49, "tensor": [[0.75, -0.56, 0.84], [-0.48, -0.62, -0.3], [0.14, -0.04, -1.59]]}, {"site": "O15", "mean": -1.18, "tensor": [[-0.52, -0.12, -0.07], [-0.09, -0.8, 0.04], [-0.38, 0.09, -2.21]]}, {"site": "O16", "mean": -1.22, "tensor": [[-0.73, -0.02, -0.36], [-0.02, -0.78, 0.05], [-0.45, 0.1, -2.15]]}, {"site": "O17", "mean": -1.32, "tensor": [[-0.62, -0.01, 0.4], [-0.1, -0.92, -0.13], [0, 0.02, -2.44]]}, {"site": "O18", "mean": -1.31, "tensor": [[-0.47, -0.19, 1.07], [-0.16, -0.93, -0.38], [0.01, -0.04, -2.53]]}, {"site": "O19", "mean": -1.64, "tensor": [[-2.15, 0.4, 0.61], [0.46, -0.99, -0.23], [0.42, -0.13, -1.77]]}, {"site": "O20", "mean": -2.81, "tensor": [[-5.39, 1.43, 0], [1.39, -1.37, -0.04], [0.01, -0.02, -1.68]]}]}, "ground_state": {"method": "r²SCAN+U", "program": "dft", "energy_above_hull_meV_per_atom": 13, "magnetic_order": "antiferromagnetic", "kind_of_order_is_decided_in_this_method": false}, "notes_on_the_results": {"notes": ["Where the gap without exact exchange is narrow or closed, as it is here, HSE06's electronic permittivity can be far off.", "The remaining notes are on the crystal's structure and ground state.", "The crystal's relaxation began in space group Cm with 15 atoms in the primitive cell, and didn't keep that symmetry.", "The magnetic order is undecided, since the lowest states are too close to rank with confidence.", "Against the structure on which the magnetic orders were first compared, the lowest one's relaxation strains the crystal by up to 1.5% and shifts atoms by up to 0.12 Å."]}, "run_times": {"this_property": ["HSE06 single point (60 atoms, 12 k-points, spin-polarised): 2.6 h on 16 vCPUs (Intel Xeon).", "HSE06 DFPT permittivity and Born charges with their ground state (60 atoms, 12 k-points, further k-points of its own for the field's response, spin-polarised): 60 min on 32 vCPUs (Intel Xeon).", "Together these used 74 vCPU-hours."]}}